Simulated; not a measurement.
{"formula": "KF", "space_group": "Fm-3m", "property": "the elastic constants, and the bulk, shear and Young's moduli", "method": {"name": "small strains, starting from the crystal as relaxed in BEEF-vdW", "program": "VASP 6.6.1", "run_in": "BEEF-vdW", "as_run": ["VASP strained the relaxed crystal, in BEEF-vdW."], "in_general": "The cell is strained slightly along each independent direction, its atoms are relaxed, and the elastic constants are read from the stresses, in the ground state's own method and magnetic order. The moduli are Hill's means for a dense polycrystal at 0 K. They say how a perfect crystal gives at first, and nothing of when it yields or breaks. Our DFT code, VASP or ABINIT gives the forces and stresses, and our own scripts fit the constants to them. Outside our DFT code they also relax the atoms, and they correct VASP's stress for its cutoff."}, "notes": ["VASP strained the relaxed crystal, in BEEF-vdW."], "structure": {"cell": {"a": 5.493}, "sites": [["K", "4a", 0, 0, 0], ["F", "4b", 0.5, 0.5, 0.5]], "relaxed_in": "BEEF-vdW", "starting_structure": "a measured one from the Crystallography Open Database"}, "values": {"bulk_modulus_in_GPa": 27, "shear_modulus_in_GPa": 16, "Young's_modulus_in_GPa": 40}, "notes_on_the_results": {"notes": ["Elastic constants in GPa (atoms relaxed under strains of about 1%): C₁₁ = 54.9, C₁₂ = 12.5, C₄₄ = 13.4.", "A polycrystal, by Hill's mean: bulk modulus 26.6 GPa, shear modulus 16.1 GPa, Young's modulus 40.2 GPa, Poisson's ratio 0.25."]}, "run_times": {"this_calculation": ["The learned potential PET-OMat, finite-difference Hessian to precondition DFT's relaxation, 2 runs (2 atoms): 1 s each on 4 vCPUs (AMD EPYC).", "VASP, BEEF-vdW relaxation in a fixed cell for the elastic constants, 2 runs (2 atoms, 432 k-points, 1 step): 23 s each on 16 vCPUs (AMD EPYC).", "Together these used 12 vCPU-minutes."]}}